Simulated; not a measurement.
{"formula": "Cu2.667Ag0.333PSe4", "space_group": "Pmn2_1", "property": "random alloy", "of": {"alloy": "(Cu1-xAgx)3PSe4", "x": 0.111}, "method": {"name": "r²SCAN on a special quasirandom cell of 96 atoms, at 0 K and without the entropy of mixing; the gap is HSE06's without spin–orbit coupling, self-consistent on one k-point, plus what a dense mesh adds in the end members, and with degenerate band edges averaged", "program": "The DFT code, and icet 4.0 for the arrangement", "known_error": "In our tests on 80 compounds of Cu or Ag, HSE06 missed the measured gap by 0.35 eV on average, and was usually too narrow."}, "notes": ["A point with no name holds a band edge of an end member, and in the alloy may lie on a valley's slope.", "The gap with spin–orbit coupling is HSE06's, less the 0.03 eV that the coupling takes from the end members' gaps in r²SCAN, in proportion.", "In our tests two codes' mixing energies differed by up to 1.3 meV per atom, which here would be 0.04 eV in the interaction parameter.", "The cell holds only 4 Ag atoms, so it is a rough stand-in for a random alloy.", "The distances are means over each shared site's 4 nearest atoms.", "Ag is spread evenly over 2 kinds of site, though real atoms may prefer one.", "The formation energy is relative to fcc Cu, fcc Ag, black P (measured enthalpies usually start from red P or else from white P, which lies higher) and trigonal Se.", "Coordinates of k are in the reciprocal axes of the conventional cell."], "values": {"band_gap_eV": 1.06, "band_gap_with_spin_orbit_eV": 1.03, "gap_type": "direct", "valence_top_at": "Γ", "conduction_bottom_at": "Γ", "gaps_to_the_conduction_edge_at_other_points_eV": {"near k = (0, 0, 0.37)": 1.18}, "bowing_at_this_x_eV": null, "end_members_gaps_in_this_structure_eV": {"Cu3PSe4": 1.07}, "mixing_energy_meV_per_atom": 7.7, "interaction_parameter_eV_per_shared_site": 0.208, "formation_energy_eV_per_atom": -0.194, "density_g_per_cm3": 5.49, "volume_Å3_per_atom": 20.86, "volume_above_vegards_law_percent": 0.2, "mean_nearest_neighbour_distances_Å": {"Cu–Se": 2.41, "Ag–Se": 2.6}}, "structure": {"cell": {"a": 7.723, "b": 6.725, "c": 6.427}, "sites": [[{"Cu": 0.889, "Ag": 0.111}, "2a", 0, 0.1525, 0], [{"Cu": 0.889, "Ag": 0.111}, "4b", 0.2453, 0.323, 0.4869], ["P", "2a", 0, 0.8267, 0.4971], ["Se", "2a", 0, 0.1405, 0.6224], ["Se", "2a", 0, 0.821, 0.1441], ["Se", "4b", 0.2412, 0.6645, 0.6127]], "relaxed_in": "r²SCAN", "starting_structure": "one between the relaxed Cu3PSe4 and Ag3PSe4, both begun in the structure of Cu3PSe4, which is a measured one from the Crystallography Open Database"}, "ground_state": {"method": "r²SCAN", "program": "dft", "energy_above_hull_meV_per_atom": 8}, "notes_on_the_results": {"notes": ["The bowing has no value, since the end members' structures differ too much. Taken as they stand, the gaps would give 0.56 eV.", "That figure is of the gap at Γ, which is 1.07 eV in Cu3PSe4 and 1.54 in Ag3PSe4.", "In the form that it relaxes to, Ag3PSe4 has a gap of 1.41 eV.", "Ag3PSe4 keeps this space group, but differs much from Cu3PSe4 in its atoms' places or its cell's shape, and the mixing energy and Vegard's law are taken from that form.", "The structure is the supercell's average, in Cu3PSe4's symmetry, and the atoms lie up to 0.22 Å from its sites. A learned potential took the relaxation's first steps, and DFT finished it."]}, "run_times": {"this_property": ["r²SCAN single point, 5 runs (16 atoms): from 9 s (36 k-points, light settings) to 77 s (120 k-points) on 4 vCPUs (AMD EPYC), summing to 3.2 min.", "r²SCAN relaxation (16 atoms, 72 k-points, 5 steps): 11 s on 16 vCPUs (AMD EPYC).", "r²SCAN single point with band energies (16 atoms, 72 k-points, bands at 95 k-points): 16 s on 16 vCPUs (AMD EPYC).", "r²SCAN single point with band energies (16 atoms, 72 k-points, bands at 4 k-points): 16 s on 4 vCPUs (AMD EPYC).", "The learned potential PET-MAD, first guess at the structure, which DFT may not use (16 atoms): 76 s on 4 vCPUs (AMD EPYC).", "r²SCAN single point, 7 runs (16 atoms): from 31 s (48 k-points) to 47 s (128 k-points) on 4 vCPUs (AMD EPYC), summing to 4.6 min.", "r²SCAN relaxation, 3 runs: from 19 s (16 atoms, 54 k-points, 6 steps) to 2.8 min (96 atoms, 2×2×2 k-mesh, 5 steps) on 16 vCPUs (AMD EPYC), summing to 3.6 min.", "r²SCAN single point with band energies, 2 runs: 30 s (16 atoms, 72 k-points, bands at 94 k-points) and 39 s (96 atoms, 1 k-point, bands at 3 k-points) on 16 vCPUs (AMD EPYC).", "r²SCAN single point with band energies, 3 runs (16 atoms): from 13 s (6 k-points, bands at 3 k-points) to 36 s (72 k-points, bands at 11 k-points) on 4 vCPUs (AMD EPYC), summing to 63 s.", "The learned potential PET-MAD, relaxations of the shaken end members, with the choice of their supercell (96 atoms): 75 s on 4 vCPUs (AMD EPYC).", "HSE06 single point with band energies, 4 runs (16 atoms, bands at 3 k-points): from 35 s (6 k-points) to 57 s (54 k-points) on 16 vCPUs (AMD EPYC), summing to 3.2 min.", "icet and the learned potential PET-MAD, search for a special quasirandom structure, and its relaxation to start DFT from (96 atoms): 67 s on 4 vCPUs (AMD EPYC).", "r²SCAN+SOC single point with band energies, 2 runs (16 atoms, 6 k-points, bands at 3 k-points): 42 to 47 s each on 4 vCPUs (AMD EPYC).", "HSE06 single point with unfolded bands (96 atoms, 1 k-point, bands at 3 k-points): 42 min on 32 vCPUs (AMD EPYC).", "Together these used 25 vCPU-hours.", "Its runs, timed or not, include those on its pure end members."]}}